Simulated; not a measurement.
{"property": "migration barrier, by several methods", "host": "BAs", "host_structure": "zinc-blende", "defect": "interstitial Sn", "charge": 0, "unpaired_electrons": 0, "definition": "The highest point of the lowest path that was found on which the guest can travel without end in at least one direction, counted from the defect's lowest form (a form is a relaxed local minimum), at a fixed charge and spin. As for diffusion in equilibrium, the path needn't pass through that form, though a guest that starts there has to get out of it first. The guest may take a host atom's site while that atom stays beside it (within 3.3 Å for the lowest form, unless the path has a lower one, and about 4.7 Å on the way, or 0.3 Å more in the larger cell). It leaves out the energy to form the defect, and any trapping at others. That path is r²SCAN's, for travel in all three dimensions. A rough first look in r²SCAN tried the charges +4, +2 and 0. This one was taken as the lowest of those over part of the gap. It needn't be the stable one at a given Fermi level.", "in_every_method": "The structures are r²SCAN's, in fixed supercells on the host's r²SCAN lattice, and the other methods' values are at those. A method shares the doubts of those that it builds on. There is no zero-point, thermal or spin–orbit term, and the two functionals have no added dispersion term. The values are for supercells with no spin polarisation, and a state with opposite moments on two parts of the defect can be lower.", "check_against_measurements": "Only the two functionals were set against measurements of anything like this defect. The search can miss a lower form or path, which no later method would mend, and a measured barrier can include trapping or be along a harder direction.", "methods": [{"method": "r²SCAN", "program": "dft", "how": "Plane-wave PAW DFT, on the host's r²SCAN lattice, with the supercell fixed and all atoms free. Forms were relaxed from many starts and joined by climbing-image elastic bands, in r²SCAN at 420 eV, in 64 sites with 2×2×2 k-points. The search then went on from its low forms and hops in 216 sites with one mean-value k-point. In all it took 341 relaxations and 247 bands in r²SCAN. r²SCAN's barrier is from single points on the deciding structures, at 520 eV with 2×2×2 k-points. Those runs were made earlier, and aren't among the times below.", "known_error": "It missed 10 loosely measured barriers of interstitials, most in nitrides, by 0.43 eV on average (at worst 1.15 too low).", "barrier_eV": 2.75}, {"method": "HSE06", "program": "dft", "how": "r²SCAN's value, plus the change from r²SCAN to HSE06 in self-consistent single points, in 64 sites at 520 eV with 2×2×2 k-points.", "known_error": "With its own structures it did about as well as r²SCAN on those.", "barrier_eV": 2.85}, {"method": "RPA+ on r²SCAN's orbitals", "program": "dft", "how": "r²SCAN's value, plus the change from r²SCAN to exact exchange with random-phase correlation and a local short-range correction, evaluated once on r²SCAN's orbitals. That is for the whole cell of 64 sites at 500 eV, without the cores' correlation, at the one k-point (½, ½, 0).", "known_error": "It wasn't checked on this sort of defect, and was no nearer than r²SCAN to other guests' measured barriers. Another k-point moved its change by up to 0.24 eV in a test with a small gap, and by 0.03 or less in four others.", "barrier_eV": 2.71, "each_run_with_its_scf": ["14.5 minutes on 32 vCPUs, with 18 GiB", "26.2 minutes on 32 vCPUs, with 18 GiB"]}, {"method": "RPA+ on HSE06's orbitals", "program": "dft", "how": "HSE06's value, plus the change from HSE06 to exact exchange with random-phase correlation and a local short-range correction, evaluated once on HSE06's orbitals. That is for the whole cell of 64 sites at 500 eV, without the cores' correlation, at the one k-point (½, ½, 0).", "known_error": "It wasn't checked on this sort of defect, and was no nearer than r²SCAN to other guests' measured barriers. Other k-points moved its change by up to 0.05 eV in five hops in Si and Ge.", "doubts": ["Some of these results are doubtful; see the notes after them."], "barrier_eV": 2.74, "each_run_with_its_scf": ["24.8 minutes on 32 vCPUs, with 22 GiB", "13.8 minutes on 32 vCPUs, with 22 GiB"], "notes_on_the_results": {"doubts": ["The program warned of gap_may_close, as given below."]}}, {"method": "CCSD(T) embedded in RPA+", "program": "dft", "how": "The value in RPA+ on HSE06's orbitals, plus the change when coupled cluster with singles, doubles and perturbative triples replaces it for a region around the defect, in the same cell and at the same k-point. It keeps about 8 to 11 virtual natural orbitals for each occupied one, with an MP2 correction for more. The rest of the crystal stays in RPA+.", "known_error": "It wasn't checked on this sort of defect, and was no nearer than r²SCAN to other guests' measured barriers. A larger region or more virtual orbitals moved it by up to 0.03 eV in five simple closed-shell hops.", "why_null": "It wasn't run, since a region of whole shells, with all the nearest neighbours of the atoms that change, would have over about 48 occupied orbitals, the limit that was set for these machines' memory.", "barrier_eV": null}], "warnings_in_those_runs": {"gap_may_close": "In an SCF for embedding: The band gap may be spurious or overestimated because this calculation uses exact exchange with too few k-points."}, "structures": {"about": "r²SCAN's places in the smaller cell, in Å, of the atoms near the change, at the minimum and then at the saddle, where like atoms are paired by nearness. The saddle needn't lie beside the minimum, so the arrows needn't show a single hop, and an atom's periodic image may be nearer to the guest than the place that is shown.", "unit_cell_ang": [[4.784, 0.0, 0.0], [0.0, 4.784, 0.0], [0.0, 0.0, 4.784]], "supercell_ang": [[0.0, 0.0, 9.568], [9.568, 0.0, 0.0], [0.0, 9.568, 0.0]], "atoms": ["Sn 0.00 0.00 0.00 → -0.91 0.20 -0.44", "B 1.59 -0.51 1.59 → 1.13 -0.57 0.33", "B -0.53 -2.38 2.06 → 0.18 -1.60 1.36", "B 2.00 0.94 2.00 → 2.12 0.24 2.13", "As 3.28 1.55 3.28 → 3.24 1.44 3.23", "As 0.89 2.09 0.89 → 0.96 1.48 0.89", "As 3.20 -1.21 0.69 → 3.22 -1.02 0.78", "As 0.69 -1.21 3.20 → 0.85 -0.96 3.20", "As -1.68 -3.50 3.23 → -1.66 -3.37 3.13", "As -1.85 -1.23 0.99 → -1.84 -1.43 1.19", "As 0.76 -3.43 0.76 → 0.85 -3.43 0.72", "As 0.99 -1.23 -1.85 → 0.96 -1.13 -1.71", "B 2.06 -2.38 -0.53 → 2.12 -2.37 -0.48", "As -1.64 1.39 -1.64 → -1.90 1.75 -1.99", "B 4.42 2.64 1.97 → 4.39 2.58 1.97", "B 1.97 2.64 4.42 → 1.97 2.60 4.37", "B 2.07 2.81 -0.51 → 2.01 2.60 -0.44", "B -0.51 2.81 2.07 → -0.42 2.59 2.00", "B -2.82 0.19 -2.82 → -2.87 0.18 -2.89", "B -2.82 2.56 -0.42 → -2.87 2.65 -0.42", "B 4.36 0.19 4.37 → 4.34 0.19 4.38", "B -2.87 -2.24 -0.43 → -2.86 -2.30 -0.39", "B -2.88 0.18 2.03 → -2.86 0.15 2.06", "B -2.85 -4.60 1.98 → -2.83 -4.63 2.00", "B -0.44 -4.60 4.43 → -0.45 -4.55 4.31", "B -2.83 -2.21 4.37 → -2.83 -2.24 4.39"]}, "run_times": ["r²SCAN single point, in the DFT code, 2 runs (65 atoms): 24 s each on 16 vCPUs (Intel Xeon).", "HSE06 single point, in the DFT code, 2 runs (65 atoms): 179 to 182 s each on 16 vCPUs (Intel Xeon).", "RPA+ single point on r²SCAN's orbitals, in the DFT code, 2 runs (65 atoms): 871 to 1,575 s each on 32 vCPUs (Intel Xeon).", "RPA+ single point on HSE06's orbitals, in the DFT code, 2 runs (65 atoms): 826 to 1,488 s each on 32 vCPUs (AMD EPYC, Intel Xeon)."]}